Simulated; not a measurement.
{"material": "amorphous SiO₂/largely crystalline HfO₂ with an oxide layer of 75% Mo and 25% Pb", "family": "dipole layers between amorphous silica and largely crystalline hafnia", "design": {"dopant": "Mo", "codopant": "Pb", "share": 25}, "added_cations_1e14_per_cm2": {"Mo": 5.44, "Pb": 1.81}, "method": "Learned potentials made this structure. NEP89 quenched the two films, and PET-MAD relaxed them, and then, with every mass set to 25 u, melted the middle of the stack at 5000 K, held it at 3200 K for 4.5 ps, cooled it to 1400 K in 9 ps and then to 100 K, and relaxed it. r²SCAN at 500 eV (PAW, Γ point, dipole correction) then relaxed it for up to 12 steps, towards 0.12 eV/Å. Atoms tagged 0 stayed where the potentials put them, and those tagged 2 moved as one body. The undoped stacks' and crystalline oxides' values were calculated beforehand in the DFT code, with the same PAW files. A threshold shift is the vacuum step of a blank, which is the same stack with a layer of HfO₂, less this stack's.", "check_against_measurements": "This method missed its check: for six elements, differences between mean shifts were 0.32 V off, where 0.25 was allowed and predicting no change gives 0.44. That supports a large change's direction, and not its size. The other quantities are unchecked. No measured shift was compared for Mo. No measured shift was compared for Pb.", "limits": "There is no silicon channel, gate metal or fixed charge, and the layer was put at the interface by hand. The potentials have no explicit long-range electrostatics. PET-MAD's energies favour large dipoles more than r²SCAN's do, so it probably exaggerates differences between layers. The slab's free faces can set its gap. The melt's height is fixed by an assumed volume for each oxide, which the added thickness mostly repeats.", "note": "This is one small glass. Its step scatters from glass to glass by 0.6 to 1.2 V, depending on the layer, so only the mean of many is a prediction. A state's shares are as the DFT code divides it among the atoms, and another division would give other shares.", "zero_of_the_shifts": "The blank only adds HfO₂ to HfO₂, which should shift nothing, yet its vacuum step lies 0.26 ± 0.05 V from that of the stack with no layer, for an unknown cause. So the zero of these shifts is unsure by about that much, and those from the blank were mostly more negative than the measured ones.", "threshold_shift_of_all_cells_V": {"mean": -0.467, "standard_error": 0.072, "cells": 124, "mean_from_the_stack_with_no_layer": -0.209}, "r2SCAN": {"vacuum_step_hafnia_less_silica_eV": -1.319, "slab_gap_eV": 2.58, "highest_filled_state_shares": {"O": 0.95, "Si": 0.0, "Hf": 0.05, "Pb": 0.0, "Mo": 0.0}, "lowest_empty_state_shares": {"O": 0.39, "Si": 0.0, "Hf": 0.02, "Pb": 0.0, "Mo": 0.59}, "threshold_shift_V": 0.217, "largest_force_left_eV_per_angstrom": 0.118, "dopants": {"Mo": {"effective_coordination_number": 3.95, "oxygen_bond_angstrom": 1.792, "share_of_its_oxygens_on_Si": 0.0, "share_of_its_oxygens_on_Hf": 0.48}, "Pb": {"effective_coordination_number": 3.5, "oxygen_bond_angstrom": 2.361, "share_of_its_oxygens_on_Si": 0.0, "share_of_its_oxygens_on_Hf": 0.57}}, "Si_O_Si_bridges": 48, "oxygens_on_one_Si": 0, "O_O_bonds": 0}, "structure_from_the_learned_potentials": {"cell_angstrom": [10.5, 10.5, 30.0], "elements": "O Si O Si O O Si Si O Si O Si O O O O Si O O O O Si Si O O O Si O O O O O Si O O O O Si O O O O Si O O Si Si Si O O O Si O O Si O O O O O O Si Si O O O O O Si Si Si Si O O O O O Hf O Hf O Hf O O O O Hf O O O Hf O O O Hf Hf O O O O O Hf O O O Hf O O O O O Hf Hf Hf Hf Hf Hf O O Hf O O O O Hf Hf O Hf O O Hf O Hf O O O O Hf Hf Hf O O O O O O O O O O O O Pb Mo O O O O Mo O O O Mo Mo O Pb O Mo O O O Mo", "tags": "1100011110000011101010000110011010101000100101000000110010011111111111001212111211112212122112111112212212221221121221222122121222221111221212111111111111111111111111111111", "positions_angstrom": [[2.802, 10.255, 12.528], [7.015, 2.242, 10.974], [5.775, 4.204, 5.289], [0.482, 7.724, 5.932], [7.397, 4.171, 7.299], [2.818, 3.786, 9.73], [5.585, 10.409, 10.486], [3.669, 8.92, 12.035], [0.004, 9.875, 15.005], [7.151, 4.893, 5.852], [1.87, 5.605, 8.168], [2.647, 4.184, 8.178], [4.549, 8.046, 6.19], [10.038, 4.964, 7.164], [7.056, 2.634, 9.398], [7.048, 5.294, 10.152], [6.295, 6.585, 9.563], [0.224, 9.252, 5.388], [7.487, 7.695, 9.51], [6.677, 8.81, 7.303], [5.673, 1.372, 11.16], [1.114, 0.074, 5.84], [10.056, 5.0, 5.532], [2.691, 8.866, 8.093], [0.391, 0.531, 7.209], [1.208, 4.77, 11.66], [2.609, 3.962, 11.334], [0.072, 7.45, 7.508], [1.223, 1.496, 5.059], [10.223, 5.792, 9.696], [0.447, 1.1, 11.898], [8.544, 4.627, 5.028], [2.992, 9.651, 9.461], [0.797, 4.043, 5.052], [2.654, 2.419, 11.883], [3.434, 2.932, 5.344], [6.975, 10.17, 9.694], [5.918, 7.465, 6.821], [4.088, 4.281, 7.442], [10.306, 6.548, 5.05], [3.867, 7.463, 12.773], [8.363, 1.619, 7.394], [0.286, 5.98, 8.188], [9.896, 3.3, 10.655], [2.669, 10.062, 5.894], [7.339, 5.045, 11.728], [9.507, 0.617, 8.016], [7.537, 9.067, 8.649], [5.611, 6.534, 8.114], [2.092, 7.518, 5.88], [8.942, 9.605, 8.121], [4.738, 3.371, 6.246], [8.317, 1.412, 11.474], [9.947, 1.064, 9.475], [7.131, 2.637, 7.783], [1.788, 3.089, 7.306], [7.91, 1.855, 16.469], [5.706, 2.26, 7.016], [6.842, 6.506, 5.884], [6.215, 5.882, 12.634], [4.492, 10.253, 9.304], [9.802, 1.7, 10.923], [4.686, 6.254, 12.032], [5.039, 6.819, 10.551], [3.806, 4.883, 11.969], [2.903, 8.542, 10.639], [5.189, 9.414, 11.695], [2.152, 0.431, 10.041], [2.044, 0.914, 11.616], [10.204, 4.836, 11.022], [1.808, 2.898, 5.668], [3.081, 8.616, 6.528], [0.069, 0.352, 19.41], [1.986, 9.069, 24.968], [8.92, 2.804, 20.899], [5.486, 9.067, 24.964], [5.533, 0.229, 21.233], [0.196, 6.945, 20.914], [8.993, 8.062, 21.168], [3.737, 2.67, 24.53], [2.066, 2.831, 21.082], [3.774, 1.664, 20.703], [3.654, 0.129, 16.512], [1.661, 4.718, 17.53], [3.739, 4.139, 23.139], [7.238, 4.138, 23.148], [5.472, 4.42, 19.582], [1.995, 6.626, 24.912], [3.737, 5.882, 19.33], [0.236, 4.142, 23.151], [7.235, 2.665, 24.534], [7.458, 0.471, 19.252], [5.496, 2.853, 21.016], [8.985, 6.625, 24.919], [3.714, 7.183, 20.912], [0.285, 1.73, 20.834], [7.343, 8.348, 19.297], [5.543, 8.063, 20.97], [1.974, 5.566, 21.283], [1.99, 3.818, 24.96], [7.24, 1.413, 22.948], [5.63, 9.484, 19.389], [3.744, 6.667, 22.954], [0.228, 1.416, 22.953], [2.471, 7.242, 17.511], [5.489, 5.256, 23.436], [0.234, 9.388, 23.154], [7.239, 6.666, 22.957], [7.322, 5.477, 19.407], [3.735, 9.387, 23.147], [8.984, 3.817, 24.968], [9.035, 4.308, 19.524], [2.003, 4.339, 19.656], [3.737, 7.918, 24.541], [1.78, 9.585, 19.548], [0.236, 7.921, 24.548], [8.986, 5.258, 23.444], [1.988, 0.281, 21.271], [5.487, 1.374, 24.9], [7.236, 7.918, 24.544], [3.735, 1.412, 22.948], [8.904, 0.274, 21.34], [7.238, 9.385, 23.15], [5.488, 6.623, 24.914], [8.986, 9.516, 19.674], [0.234, 2.67, 24.538], [3.73, 3.281, 19.212], [5.487, 0.001, 23.431], [0.238, 6.668, 22.962], [8.984, 9.069, 24.972], [1.984, 0.005, 23.437], [5.484, 3.815, 24.961], [7.268, 6.926, 20.843], [5.111, 8.884, 14.837], [5.475, 5.566, 21.272], [9.039, 5.492, 21.298], [1.984, 1.378, 24.905], [8.984, 0.005, 23.438], [7.181, 1.686, 20.885], [1.989, 5.258, 23.438], [0.149, 5.682, 19.331], [8.982, 1.374, 24.911], [0.452, 4.086, 15.13], [1.889, 8.101, 21.061], [6.956, 3.504, 11.984], [10.489, 1.722, 16.705], [5.314, 5.077, 17.608], [9.081, 9.591, 17.438], [9.432, 4.258, 17.385], [5.186, 7.965, 17.658], [8.939, 5.337, 11.974], [0.143, 8.275, 19.25], [6.394, 5.143, 15.534], [4.118, 6.601, 17.324], [1.373, 9.628, 17.373], [5.289, 2.318, 16.827], [7.637, 9.754, 14.729], [4.962, 0.975, 18.944], [3.578, 1.507, 17.453], [3.692, 8.916, 19.56], [7.092, 2.946, 18.953], [2.376, 2.519, 16.645], [6.737, 1.508, 17.615], [6.563, 8.893, 15.704], [2.582, 0.974, 18.956], [0.252, 6.915, 17.305], [4.252, 6.234, 15.617], [0.492, 3.559, 16.723], [6.328, 10.198, 17.213], [7.196, 7.178, 15.83], [0.345, 3.143, 19.291], [10.459, 10.381, 16.608]]}, "structure_after_r2SCAN": {"cell_angstrom": [10.5, 10.5, 30.0], "elements": "O Si O Si O O Si Si O Si O Si O O O O Si O O O O Si Si O O O Si O O O O O Si O O O O Si O O O O Si O O Si Si Si O O O Si O O Si O O O O O O Si Si O O O O O Si Si Si Si O O O O O Hf O Hf O Hf O O O O Hf O O O Hf O O O Hf Hf O O O O O Hf O O O Hf O O O O O Hf Hf Hf Hf Hf Hf O O Hf O O O O Hf Hf O Hf O O Hf O Hf O O O O Hf Hf Hf O O O O O O O O O O O O Pb Mo O O O O Mo O O O Mo Mo O Pb O Mo O O O Mo", "tags": "1100011110000011101010000110011010101000100101000000110010011111111111001212111211112212122112111112212212221221121221222122121222221111221212111111111111111111111111111111", "positions_angstrom": [[2.807, 10.27, 12.523], [7.015, 2.248, 10.97], [5.775, 4.204, 5.289], [0.482, 7.724, 5.932], [7.397, 4.171, 7.299], [2.82, 3.794, 9.732], [5.585, 10.419, 10.468], [3.669, 8.934, 12.021], [0.275, 9.811, 14.91], [7.151, 4.893, 5.852], [1.87, 5.605, 8.168], [2.647, 4.184, 8.178], [4.549, 8.046, 6.19], [10.038, 4.964, 7.164], [7.063, 2.642, 9.396], [7.048, 5.298, 10.143], [6.292, 6.59, 9.563], [0.224, 9.252, 5.388], [7.482, 7.697, 9.508], [6.677, 8.81, 7.303], [5.672, 1.38, 11.147], [1.114, 0.074, 5.84], [10.056, 5.0, 5.532], [2.691, 8.866, 8.093], [0.391, 0.531, 7.209], [1.208, 4.788, 11.653], [2.61, 3.983, 11.332], [0.072, 7.45, 7.508], [1.223, 1.496, 5.059], [10.213, 5.788, 9.69], [0.448, 1.1, 11.893], [8.544, 4.627, 5.028], [2.99, 9.666, 9.452], [0.797, 4.043, 5.052], [2.642, 2.443, 11.886], [3.434, 2.932, 5.344], [6.972, 10.174, 9.685], [5.918, 7.465, 6.821], [4.088, 4.281, 7.442], [10.306, 6.548, 5.05], [3.872, 7.49, 12.774], [8.363, 1.619, 7.394], [0.286, 5.98, 8.188], [9.904, 3.299, 10.652], [2.669, 10.062, 5.894], [7.338, 5.052, 11.715], [9.507, 0.617, 8.016], [7.537, 9.067, 8.649], [5.611, 6.534, 8.114], [2.092, 7.518, 5.88], [8.942, 9.605, 8.121], [4.738, 3.371, 6.246], [8.316, 1.419, 11.478], [9.944, 1.061, 9.476], [7.131, 2.637, 7.783], [1.788, 3.089, 7.306], [8.014, 1.947, 16.347], [5.706, 2.26, 7.016], [6.842, 6.506, 5.884], [6.226, 5.897, 12.628], [4.492, 10.259, 9.292], [9.802, 1.702, 10.922], [4.69, 6.272, 12.041], [5.04, 6.824, 10.556], [3.804, 4.904, 11.971], [2.904, 8.557, 10.629], [5.186, 9.424, 11.674], [2.163, 0.451, 10.04], [2.048, 0.934, 11.613], [10.204, 4.838, 11.015], [1.808, 2.898, 5.668], [3.081, 8.616, 6.528], [0.229, 0.386, 19.295], [2.137, 9.133, 24.845], [9.069, 2.851, 20.763], [5.637, 9.131, 24.841], [5.678, 0.283, 21.111], [0.355, 6.978, 20.786], [9.151, 8.109, 21.046], [3.888, 2.733, 24.407], [2.232, 2.881, 20.943], [3.937, 1.711, 20.585], [3.844, 0.14, 16.412], [1.788, 4.711, 17.379], [3.89, 4.203, 23.016], [7.389, 4.202, 23.025], [5.616, 4.46, 19.464], [2.146, 6.69, 24.79], [3.891, 5.909, 19.186], [0.387, 4.206, 23.029], [7.386, 2.729, 24.412], [7.618, 0.509, 19.131], [5.651, 2.905, 20.886], [9.136, 6.689, 24.797], [3.869, 7.212, 20.784], [0.443, 1.77, 20.708], [7.497, 8.385, 19.179], [5.697, 8.113, 20.85], [2.133, 5.609, 21.146], [2.141, 3.882, 24.837], [7.391, 1.477, 22.826], [5.771, 9.512, 19.264], [3.895, 6.731, 22.831], [0.38, 1.48, 22.831], [2.668, 7.226, 17.317], [5.64, 5.32, 23.313], [0.385, 9.451, 23.032], [7.39, 6.729, 22.835], [7.47, 5.5, 19.305], [3.886, 9.451, 23.025], [9.135, 3.88, 24.845], [9.199, 4.349, 19.397], [2.163, 4.371, 19.513], [3.888, 7.982, 24.418], [1.939, 9.611, 19.444], [0.387, 7.985, 24.425], [9.137, 5.321, 23.321], [2.143, 0.33, 21.155], [5.638, 1.437, 24.777], [7.387, 7.981, 24.421], [3.886, 1.476, 22.826], [9.053, 0.324, 21.212], [7.389, 9.449, 23.027], [5.639, 6.687, 24.791], [9.142, 9.55, 19.552], [0.386, 2.733, 24.415], [3.888, 3.306, 19.052], [5.638, 0.065, 23.308], [0.389, 6.732, 22.84], [9.135, 9.132, 24.849], [2.136, 0.068, 23.314], [5.635, 3.879, 24.838], [7.422, 6.973, 20.722], [5.539, 8.828, 14.719], [5.603, 5.626, 21.146], [9.202, 5.547, 21.171], [2.135, 1.441, 24.782], [9.136, 0.069, 23.315], [7.342, 1.723, 20.762], [2.14, 5.322, 23.315], [0.315, 5.704, 19.199], [9.133, 1.438, 24.788], [0.559, 4.065, 15.001], [2.046, 8.143, 20.956], [6.954, 3.515, 11.971], [10.593, 1.716, 16.542], [5.511, 5.104, 17.483], [9.26, 9.585, 17.31], [9.548, 4.263, 17.268], [5.383, 7.978, 17.551], [8.938, 5.334, 11.968], [0.306, 8.299, 19.132], [6.721, 5.189, 15.499], [4.328, 6.618, 17.165], [1.564, 9.662, 17.289], [5.397, 2.34, 16.726], [8.031, 9.765, 14.699], [5.127, 1.0, 18.812], [3.711, 1.53, 17.333], [3.842, 8.928, 19.419], [7.236, 2.968, 18.824], [2.451, 2.48, 16.525], [6.869, 1.559, 17.511], [6.939, 8.908, 15.66], [2.75, 1.0, 18.855], [0.439, 6.939, 17.13], [4.545, 6.275, 15.466], [0.609, 3.547, 16.594], [6.546, 10.232, 17.095], [7.576, 7.197, 15.875], [0.501, 3.163, 19.167], [10.65, 10.373, 16.49]]}, "run_times": ["melt and quench of 2 cells with the learned potential PET-MAD, 64 runs (172 atoms): 2,298 to 9,386 s each on 4 vCPUs (AMD EPYC, Intel Xeon).", "r²SCAN relaxation, 128 runs (172 atoms): 112 to 1,208 s each on 16 vCPUs (AMD EPYC, Intel Xeon).", "HSE06 single point, 4 runs (172 atoms): 526 to 946 s each on 16 vCPUs (AMD EPYC, Intel Xeon)."]}